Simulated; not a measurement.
{"material": "amorphous SiO₂/largely crystalline HfO₂ with an oxide layer of 75% Sn and 25% La", "family": "dipole layers between amorphous silica and largely crystalline hafnia", "design": {"dopant": "Sn", "codopant": "La", "share": 25}, "added_cations_1e14_per_cm2": {"La": 1.81, "Sn": 5.44}, "method": "Learned potentials made this structure. NEP89 quenched the two films, and PET-MAD relaxed them, and then, with every mass set to 25 u, melted the middle of the stack at 5000 K, held it at 3200 K for 4.5 ps, cooled it to 1400 K in 9 ps and then to 100 K, and relaxed it. r²SCAN at 500 eV (PAW, Γ point, dipole correction) then relaxed it for up to 12 steps, towards 0.12 eV/Å. Atoms tagged 0 stayed where the potentials put them, and those tagged 2 moved as one body. The undoped stacks' and crystalline oxides' values were calculated beforehand in the DFT code, with the same PAW files. A threshold shift is the vacuum step of a blank, which is the same stack with a layer of HfO₂, less this stack's.", "check_against_measurements": "This method missed its check: for six elements, differences between mean shifts were 0.32 V off, where 0.25 was allowed and predicting no change gives 0.44. That supports a large change's direction, and not its size. The other quantities are unchecked. No measured shift was compared for Sn.", "limits": "There is no silicon channel, gate metal or fixed charge, and the layer was put at the interface by hand. The potentials have no explicit long-range electrostatics. PET-MAD's energies favour large dipoles more than r²SCAN's do, so it probably exaggerates differences between layers. The slab's free faces can set its gap. The melt's height is fixed by an assumed volume for each oxide, which the added thickness mostly repeats.", "note": "This is one small glass. Its step scatters from glass to glass by 0.6 to 1.2 V, depending on the layer, so only the mean of many is a prediction. A state's shares are as the DFT code divides it among the atoms, and another division would give other shares.", "zero_of_the_shifts": "The blank only adds HfO₂ to HfO₂, which should shift nothing, yet its vacuum step lies 0.26 ± 0.05 V from that of the stack with no layer, for an unknown cause. So the zero of these shifts is unsure by about that much, and those from the blank were mostly more negative than the measured ones. This layer's mean shift is negative from the blank and positive from the stack with no layer, so the calculation doesn't show which way it moves a threshold.", "threshold_shift_of_all_cells_V": {"mean": -0.218, "standard_error": 0.074, "cells": 124, "mean_from_the_stack_with_no_layer": 0.048}, "r2SCAN": {"vacuum_step_hafnia_less_silica_eV": -1.136, "slab_gap_eV": 2.787, "highest_filled_state_shares": {"O": 0.94, "Si": 0.0, "Hf": 0.02, "La": 0.02, "Sn": 0.01}, "lowest_empty_state_shares": {"O": 0.58, "Si": 0.02, "Hf": 0.03, "La": 0.03, "Sn": 0.34}, "threshold_shift_V": 0.589, "largest_force_left_eV_per_angstrom": 0.103, "dopants": {"La": {"effective_coordination_number": 5.15, "oxygen_bond_angstrom": 2.446, "share_of_its_oxygens_on_Si": 0.27, "share_of_its_oxygens_on_Hf": 0.55}, "Sn": {"effective_coordination_number": 4.57, "oxygen_bond_angstrom": 2.007, "share_of_its_oxygens_on_Si": 0.27, "share_of_its_oxygens_on_Hf": 0.5}}, "Si_O_Si_bridges": 43, "oxygens_on_one_Si": 11, "O_O_bonds": 0}, "structure_from_the_learned_potentials": {"cell_angstrom": [10.5, 10.5, 30.0], "elements": "O O Si Si O O O O O Si O O O Si Si Si O O Si O Si O O Si O Si O Si O O O O O O O Si Si O Si O Si Si Si O O O Si Si O Si O O O O Si O O Si O O O O O O Si O O O O O Si O Hf O O O O Hf Hf Hf O O O O O Hf O Hf O Hf O O O O Hf Hf O O Hf O O O Hf Hf Hf O O O O Hf O O Hf O O Hf Hf O O O O O O O O Hf O Hf O O O O Hf O O O Hf Hf O Hf O O Hf O O La O Sn O O Sn O O Sn La Sn O Sn O Sn O O O O O O O", "tags": "01011100010100111110101100111011011000000010000101000001101110110101001122121222111121212111222212121112122211222112112212211112111212212221121211111111111111111111111", "positions_angstrom": [[4.548, 9.423, 6.53], [9.847, 3.462, 9.619], [1.286, 8.733, 9.139], [0.707, 2.628, 9.962], [9.026, 1.848, 14.764], [3.41, 0.845, 10.714], [8.358, 1.677, 8.7], [8.595, 7.397, 7.993], [8.01, 4.345, 7.805], [4.535, 6.56, 10.5], [7.079, 8.586, 6.04], [0.87, 1.587, 11.201], [4.397, 6.359, 8.917], [4.321, 5.8, 7.42], [5.608, 8.716, 12.161], [3.782, 0.238, 13.665], [9.069, 8.849, 10.126], [5.372, 4.9, 13.675], [9.111, 6.223, 12.067], [0.946, 1.65, 8.682], [9.373, 7.414, 9.415], [2.76, 8.645, 8.451], [5.917, 1.356, 9.941], [2.383, 3.069, 19.332], [8.089, 6.135, 5.814], [7.242, 4.876, 6.461], [7.04, 9.193, 11.607], [4.386, 1.905, 10.0], [4.936, 10.056, 12.766], [6.336, 0.711, 5.558], [4.651, 8.12, 10.956], [3.238, 5.801, 11.136], [6.229, 2.314, 7.597], [2.324, 3.858, 17.937], [2.634, 3.846, 12.728], [0.662, 1.818, 7.071], [0.393, 9.435, 6.464], [3.767, 2.085, 8.532], [6.037, 2.273, 6.0], [2.039, 2.406, 6.495], [8.977, 3.139, 8.269], [6.831, 1.205, 8.598], [1.972, 0.387, 11.314], [0.237, 0.528, 6.165], [6.647, 10.227, 7.977], [4.456, 2.57, 5.859], [3.451, 2.866, 7.114], [8.648, 9.092, 11.672], [1.895, 8.942, 6.022], [2.999, 4.192, 11.198], [9.952, 2.892, 6.986], [6.951, 3.549, 5.488], [3.434, 4.455, 7.397], [9.718, 8.455, 5.871], [8.378, 7.651, 6.406], [4.331, 3.332, 10.779], [1.82, 3.782, 10.18], [3.227, 8.516, 6.877], [9.363, 10.38, 12.329], [0.008, 5.543, 12.541], [2.332, 0.183, 12.902], [3.613, 6.975, 6.55], [7.809, 5.586, 12.816], [5.831, 5.808, 11.14], [6.135, 9.835, 6.48], [8.911, 6.229, 10.44], [0.512, 7.299, 9.315], [9.175, 7.79, 12.524], [0.296, 9.447, 8.077], [5.799, 5.492, 6.854], [6.208, 5.904, 12.729], [1.465, 9.552, 10.536], [1.43, 0.09, 22.982], [5.265, 8.844, 22.503], [1.125, 7.087, 20.811], [0.062, 0.094, 24.455], [2.053, 7.901, 14.031], [9.267, 1.84, 24.082], [1.429, 7.09, 22.981], [9.267, 8.838, 24.085], [10.391, 6.176, 15.563], [6.208, 1.723, 18.858], [3.827, 0.089, 20.683], [9.099, 0.048, 20.374], [5.31, 7.093, 24.461], [7.55, 7.066, 19.202], [8.122, 0.09, 24.51], [4.787, 5.402, 20.424], [2.542, 1.84, 22.698], [10.275, 5.428, 20.345], [3.754, 7.087, 20.626], [3.58, 1.78, 18.837], [0.062, 7.093, 24.456], [8.122, 3.59, 24.509], [4.014, 8.839, 24.086], [6.678, 7.09, 22.987], [8.846, 1.946, 18.747], [0.015, 5.346, 22.498], [2.356, 10.489, 19.17], [7.79, 1.84, 22.699], [2.22, 7.37, 16.873], [6.299, 5.18, 19.107], [7.671, 3.607, 19.335], [1.43, 3.59, 22.981], [4.955, 8.855, 20.408], [8.121, 7.089, 24.512], [5.31, 0.092, 24.46], [7.791, 5.341, 22.698], [1.22, 1.808, 19.065], [4.997, 1.784, 20.43], [7.792, 8.839, 22.699], [5.31, 3.592, 24.461], [4.014, 5.34, 24.087], [7.214, 3.655, 17.215], [1.269, 3.661, 20.6], [4.015, 1.839, 24.088], [7.571, 0.027, 18.977], [6.314, 7.082, 20.833], [0.015, 8.844, 22.499], [5.264, 5.345, 22.504], [3.643, 8.896, 18.842], [0.062, 3.591, 24.454], [2.869, 3.591, 24.509], [7.945, 9.176, 14.702], [3.74, 3.624, 20.298], [10.226, 1.803, 20.39], [6.345, 3.474, 20.899], [6.679, 0.089, 22.988], [6.336, 8.872, 18.925], [9.198, 3.575, 20.703], [8.742, 5.34, 18.947], [2.87, 0.09, 24.51], [2.433, 7.218, 18.901], [0.015, 1.845, 22.496], [2.543, 8.84, 22.695], [1.069, 8.881, 18.88], [9.266, 5.34, 24.083], [6.678, 3.59, 22.987], [5.263, 1.845, 22.503], [0.964, 4.859, 16.87], [2.519, 0.076, 17.099], [2.869, 7.09, 24.508], [10.23, 8.793, 20.355], [2.542, 5.34, 22.697], [4.077, 5.884, 18.396], [4.633, 1.192, 16.775], [4.147, 1.764, 14.25], [8.593, 2.271, 16.646], [2.225, 4.833, 15.111], [1.078, 0.045, 20.879], [2.076, 9.018, 15.792], [4.685, 3.688, 16.134], [3.773, 9.899, 15.048], [3.833, 3.817, 14.3], [8.804, 7.844, 16.163], [1.146, 6.197, 14.019], [0.793, 5.876, 18.616], [5.627, 5.142, 17.179], [10.158, 3.48, 16.797], [9.299, 10.49, 14.295], [6.39, 0.111, 20.835], [9.055, 7.123, 20.653], [5.86, 7.449, 13.171], [0.13, 9.557, 15.5], [7.531, 0.544, 16.962], [6.89, 6.68, 17.064], [8.8, 8.644, 18.578]]}, "structure_after_r2SCAN": {"cell_angstrom": [10.5, 10.5, 30.0], "elements": "O O Si Si O O O O O Si O O O Si Si Si O O Si O Si O O Si O Si O Si O O O O O O O Si Si O Si O Si Si Si O O O Si Si O Si O O O O Si O O Si O O O O O O Si O O O O O Si O Hf O O O O Hf Hf Hf O O O O O Hf O Hf O Hf O O O O Hf Hf O O Hf O O O Hf Hf Hf O O O O Hf O O Hf O O Hf Hf O O O O O O O O Hf O Hf O O O O Hf O O O Hf Hf O Hf O O Hf O O La O Sn O O Sn O O Sn La Sn O Sn O Sn O O O O O O O", "tags": "01011100010100111110101100111011011000000010000101000001101110110101001122121222111121212111222212121112122211222112112212211112111212212221121211111111111111111111111", "positions_angstrom": [[4.548, 9.423, 6.53], [9.823, 3.452, 9.631], [1.286, 8.733, 9.139], [0.673, 2.608, 9.962], [8.692, 1.555, 14.888], [3.376, 0.838, 10.737], [8.358, 1.677, 8.7], [8.595, 7.397, 7.993], [8.01, 4.345, 7.805], [4.461, 6.507, 10.507], [7.079, 8.586, 6.04], [0.817, 1.564, 11.2], [4.397, 6.359, 8.917], [4.321, 5.8, 7.42], [5.501, 8.581, 12.246], [3.598, 0.075, 13.721], [9.008, 8.777, 10.178], [5.213, 4.726, 13.684], [8.978, 6.084, 12.05], [0.946, 1.65, 8.682], [9.364, 7.374, 9.428], [2.76, 8.645, 8.451], [5.901, 1.345, 9.935], [1.938, 2.699, 19.382], [8.089, 6.135, 5.814], [7.242, 4.876, 6.461], [6.927, 9.057, 11.673], [4.365, 1.885, 10.006], [4.811, 9.886, 12.904], [6.336, 0.711, 5.558], [4.555, 8.047, 11.01], [3.152, 5.753, 11.107], [6.229, 2.314, 7.597], [1.918, 3.462, 17.964], [2.52, 3.765, 12.685], [0.662, 1.818, 7.071], [0.393, 9.435, 6.464], [3.767, 2.085, 8.532], [6.037, 2.273, 6.0], [2.039, 2.406, 6.495], [8.977, 3.139, 8.269], [6.831, 1.205, 8.598], [1.925, 0.369, 11.306], [0.237, 0.528, 6.165], [6.647, 10.227, 7.977], [4.456, 2.57, 5.859], [3.451, 2.866, 7.114], [8.539, 8.963, 11.716], [1.895, 8.942, 6.022], [2.948, 4.147, 11.181], [9.952, 2.892, 6.986], [6.951, 3.549, 5.488], [3.434, 4.455, 7.397], [9.718, 8.455, 5.871], [8.378, 7.651, 6.406], [4.297, 3.307, 10.792], [1.798, 3.744, 10.135], [3.227, 8.516, 6.877], [9.227, 10.231, 12.434], [-0.154, 5.374, 12.557], [2.205, 0.066, 12.88], [3.613, 6.975, 6.55], [7.669, 5.431, 12.784], [5.726, 5.717, 11.151], [6.135, 9.835, 6.48], [8.872, 6.162, 10.414], [0.512, 7.299, 9.315], [9.041, 7.638, 12.544], [0.296, 9.447, 8.077], [5.799, 5.492, 6.854], [6.063, 5.741, 12.749], [1.431, 9.539, 10.529], [0.931, -0.3, 23.049], [4.766, 8.454, 22.57], [0.657, 6.712, 20.867], [-0.437, -0.296, 24.522], [1.834, 7.641, 14.106], [8.768, 1.45, 24.15], [0.93, 6.7, 23.048], [8.768, 8.449, 24.152], [10.066, 5.882, 15.596], [5.739, 1.302, 18.902], [3.364, -0.289, 20.764], [8.637, -0.32, 20.44], [4.811, 6.703, 24.528], [7.129, 6.704, 19.288], [7.623, -0.3, 24.578], [4.336, 5.038, 20.486], [2.043, 1.45, 22.766], [9.846, 5.054, 20.396], [3.282, 6.704, 20.685], [3.13, 1.423, 18.935], [-0.436, 6.703, 24.523], [7.623, 3.201, 24.576], [3.516, 8.449, 24.153], [6.18, 6.7, 23.054], [8.415, 1.595, 18.831], [-0.484, 4.956, 22.565], [1.925, 10.122, 19.248], [7.291, 1.451, 22.766], [1.859, 7.069, 16.91], [5.875, 4.822, 19.177], [7.237, 3.247, 19.427], [0.931, 3.2, 23.049], [4.51, 8.476, 20.476], [7.622, 6.7, 24.579], [4.812, -0.298, 24.527], [7.292, 4.951, 22.765], [0.773, 1.433, 19.125], [4.543, 1.402, 20.498], [7.294, 8.45, 22.766], [4.812, 3.202, 24.528], [3.515, 4.95, 24.154], [6.774, 3.28, 17.3], [0.802, 3.293, 20.633], [3.516, 1.449, 24.155], [7.138, -0.358, 19.041], [5.848, 6.697, 20.897], [-0.484, 8.455, 22.566], [4.765, 4.955, 22.571], [3.219, 8.533, 18.915], [-0.437, 3.202, 24.521], [2.37, 3.201, 24.576], [7.67, 8.91, 14.741], [3.269, 3.278, 20.359], [9.778, 1.431, 20.457], [5.874, 3.086, 20.951], [6.18, -0.301, 23.055], [5.91, 8.49, 19.003], [8.742, 3.2, 20.795], [8.313, 4.963, 19.034], [2.371, -0.3, 24.577], [2.008, 6.868, 18.94], [-0.484, 1.455, 22.564], [2.044, 8.451, 22.762], [0.643, 8.517, 18.941], [8.767, 4.95, 24.151], [6.179, 3.201, 23.054], [4.764, 1.456, 22.57], [0.598, 4.505, 16.9], [2.169, -0.254, 17.176], [2.37, 6.7, 24.576], [9.787, 8.425, 20.413], [2.043, 4.951, 22.764], [3.678, 5.551, 18.437], [4.242, 0.972, 16.843], [3.936, 1.602, 14.288], [8.196, 1.941, 16.752], [1.922, 4.526, 15.125], [0.61, -0.332, 20.94], [1.796, 8.741, 15.847], [4.333, 3.477, 16.158], [3.457, 9.748, 15.105], [3.631, 3.649, 14.293], [8.458, 7.553, 16.228], [0.887, 5.965, 14.114], [0.382, 5.503, 18.642], [5.259, 4.858, 17.251], [9.729, 3.196, 16.899], [9.039, 10.225, 14.388], [5.922, -0.268, 20.9], [8.605, 6.76, 20.718], [5.714, 7.279, 13.223], [-0.144, 9.258, 15.544], [7.184, 0.181, 17.04], [6.556, 6.349, 17.132], [8.386, 8.28, 18.639]]}, "run_times": ["melt and quench of 2 cells with the learned potential PET-MAD, 64 runs (167 atoms): 2,199 to 6,487 s each on 4 vCPUs (AMD EPYC, Intel Xeon).", "r²SCAN relaxation, 127 runs (167 atoms): 126 to 1,233 s each on 16 vCPUs (AMD EPYC, Intel Xeon).", "HSE06 single point, 4 runs (167 atoms): 661 to 1,401 s each on 16 vCPUs (AMD EPYC, Intel Xeon)."]}